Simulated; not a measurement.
{"formula": "KCrV2O7", "space_group": "P2/c", "property": "band gap", "method": {"name": "HSE06, without phonons or spin–orbit coupling", "program": "dft", "known_error": "In our tests on 44 magnetic insulators of 3d metals, HSE06 missed the measured gap, mostly an edge of absorption, by 0.7 eV on average, and was usually too wide."}, "notes": ["The least direct gap is taken within one spin.", "Excitations within a partly filled d shell can absorb light far below this gap.", "Coordinates of k are in the reciprocal axes of the conventional cell.", "The remaining notes are on the crystal's structure and ground state.", "r²SCAN+U can choose the wrong magnetic order, or give one to a crystal that really has none."], "caution": "The crystal's structure or ground state is in some doubt; see the notes after the results.", "values": {"band_gap_eV": 3.1, "gap_type": "between opposite spins", "valence_top_at": "zone-boundary point k = (0.5, 0.5, −0.5)", "conduction_bottom_at": "zone-boundary point k = (0, 0.5, 0)", "least_direct_gap_eV": 3.29, "least_direct_gap_at": "Γ", "sizes_of_the_largest_moments_within_atomic_spheres_μB": {"Cr": 2.42}}, "structure": {"cell": {"a": 8.107, "b": 4.846, "c": 6.859, "beta": 101.44}, "sites": [["K", "2e", 0, 0.3966, 0.25], ["Cr", "2b", 0.5, 0.5, 0], ["V", "4g", 0.3237, 0.0023, 0.1225], ["O", "2f", 0.5, 0.7138, 0.25], ["O", "4g", 0.1424, 0.1302, 0.6195], ["O", "4g", 0.2875, 0.3223, 0.0193], ["O", "4g", 0.3842, 0.1594, 0.3869]], "relaxed_in": "r²SCAN+U (U = 1 eV on Cr and 1 eV on V)", "starting_structure": "a calculated one from the Materials Project"}, "ground_state": {"method": "r²SCAN+U", "program": "dft", "energy_above_hull_meV_per_atom": 2, "band_gap_eV": 1.86, "magnetic_order": "ferromagnetic", "kind_of_order_is_decided_in_this_method": false}, "notes_on_the_results": {"notes": ["The valence top is in the majority spin, and the conduction bottom in the other.", "The remaining notes are on the crystal's structure and ground state.", "The magnetic order is undecided, since the lowest states are too close to rank with confidence."]}, "run_times": {"this_property": ["HSE06 single point with band energies (22 atoms, 45 k-points, bands at 11 k-points, spin-polarised): 84 s on 16 vCPUs (AMD EPYC)."]}}